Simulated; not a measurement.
{"formula": "MnPtSn", "space_group": "F-43m", "property": "surface energy and work function", "of": {"face": "(1 1 1)", "terminations": ["Sn, with Pt at 0.90 Å beneath it as cut", "Mn, with Pt at 0.90 Å beneath it as cut"]}, "method": {"name": "r²SCAN on a slab", "program": "dft", "known_error": "In our r²SCAN tests on four faces of Fe and Ni, work functions were 0.25 to 1.0 eV too low, and Fe's mean surface energy matched measurement; other magnets' are untested."}, "notes": ["The slab was started in the crystal's magnetic order, and no other was tried at the face.", "The surface stress is rough: in our test on one face of a metal, it went from 0.8 to 1.9 N/m with the mesh and the thickness.", "The moments are sizes, for each element's outermost atoms, however deep those lie. Each is within a sphere whose radius is about 0.4 of its atom's shortest bond, so a change in that bond at the face changes the value by that alone.", "The cut breaks 18.0 Mn–Sn (3.10 Å), 6.0 Mn–Pt (2.69 Å) and 6.0 Pt–Sn (2.69 Å) bonds per nm², for the two new faces together.", "The slab's two sides differ, so its energy and stress are their means, and any pair of numbers is in the order of the terminations.", "The slab is bare and stoichiometric. A learned potential (PET-OMat) chose its cut and starting positions, from which r²SCAN relaxed it, with its middle held. A reconstruction may have been missed, and no other thickness was tried.", "The values leave out spin–orbit coupling.", "The remaining notes are on the crystal's structure and ground state.", "r²SCAN can give a metal moments that are too large, or that the real one lacks, and can choose the wrong order.", "r²SCAN's large moments on Mn made several metals' volumes over 5% too large in our tests."], "caution": "The crystal's structure or ground state is in some doubt; see the notes after the results.", "values": {"mean_surface_energy_J_per_m2": 1.04, "work_function_eV": [4.49, 3.7], "mean_tensile_surface_stress_averaged_over_directions_N_per_m": -0.6, "outer_atoms_move_out_from_slab_middle_A": [{"Sn": -0.13}, {"Mn": -0.26}], "moment_within_spheres_of_topmost_atoms_μB": [{"Mn": 4.04}, {"Mn": 4.16}], "their_moment_within_spheres_in_the_crystal_μB": [{"Mn": 4.08}, {"Mn": 4.08}]}, "structure": {"cell": {"a": 6.206}, "sites": [["Mn", "4a", 0, 0, 0], ["Pt", "4c", 0.25, 0.25, 0.25], ["Sn", "4b", 0.5, 0.5, 0.5]], "relaxed_in": "r²SCAN", "starting_structure": "a measured one from the Crystallography Open Database", "slab": {"atoms": 12, "thickness_A": 14.3, "surface_cell": {"a": 4.39, "b": 4.39, "gamma": 120.0}}}, "ground_state": {"method": "r²SCAN", "program": "dft", "energy_above_hull_meV_per_atom": 0, "magnetic_order": "ferromagnetic"}, "notes_on_the_results": {"notes": ["The remaining notes are on the crystal's structure and ground state.", "Learned potentials relaxed some other structures of this formula and put them higher, and DFT didn't calculate them, so one may still be lower."]}, "run_times": {"this_property": ["The learned potential PET-OMat, first guess at the structure, which DFT may not use (3 atoms): 10 s on 4 vCPUs (AMD EPYC).", "The learned potential PET-OMat, screening and relaxations of candidate slabs, 3 runs (at most 96 atoms): from 25 s (1 face) to 2.0 min (7 faces) on 16 vCPUs (AMD EPYC), summing to 3.0 min.", "r²SCAN relaxation in a fixed cell, 4 runs (spin-polarised, cell with vacuum): from 25 s (12 atoms, 81 k-points, 4 steps) to 58 s (24 atoms, 36 k-points, 5 steps) on 16 vCPUs (AMD EPYC), summing to 2.6 min.", "r²SCAN single point, 5 runs (spin-polarised): from 26 s (12 atoms, 169 k-points, cell with vacuum) to 64 s (15 atoms, 117 k-points, cell with vacuum) on 16 vCPUs (AMD EPYC), summing to 3.6 min.", "r²SCAN single point, 3 runs (3 atoms, spin-polarised): from 96 s (3,211 k-points) to 2.9 min (3,510 k-points) on 4 vCPUs (AMD EPYC), summing to 6.2 min.", "Together these used 2.8 vCPU-hours.", "These runs were for 4 cuts of its faces together."]}}